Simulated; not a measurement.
{"title": "In dissolved in WC", "series": ["Guests in WC, between the sites", "Guests in WC, on the C site", "Guests in WC, on the W site", "In in conducting carbides, between the sites", "In in conducting carbides, on a metal's site", "In in conducting carbides, on a non-metal's site"], "method": "Plane-wave PAW DFT in our DFT code, in a neutral periodic cell of the ideal crystal, of fixed size, at 0 K, with no zero-point energy or spin–orbit coupling. The learned potential PET-OMat-S 1.0 proposed starting structures, and gives none of the values. r²SCAN relaxed them with quicker settings: a 2×2×2 k-mesh, a smearing of 0.2 eV, coarser grids, larger cores for a host's late metals, and plane waves that fade out around 390 eV. r²SCAN's energies are single points at those structures, on a 6×6×6 mesh (interpolated from a coarser one) with that cutoff at 390 eV and a search for lower electronic and magnetic states, and are extrapolated from a smearing of 0.1 eV to none. PBEsol, RPBE and optB86b-vdW gave single points on the coarse mesh, with spin only where r²SCAN has moments and with those structures stretched to each one's own lattice, and take r²SCAN's correction for the mesh.", "definitions": "A solution energy is that of putting one guest atom in the crystal, and is positive where that costs energy. The guest comes from body-centred tetragonal In. A removed host atom goes to a reservoir at either of two limits. Each is where the host meets that pure element (body-centred cubic W; diamond) or, if that comes first, where the other element's vacancies cost nothing. Each method has its own limits, which are named as in r²SCAN. These are outer bounds, which ignore antisites, the host's other compounds and any that the guest would form. A relaxation volume is by how much the defect would swell the crystal at a fixed shape (which the bulk modulus also assumes), from the cell's pressure. The strain energy is roughly what that swelling would take off the solution energy, and hasn't been taken off. A route's highest saddle includes the making of any vacancy, and so is its activation energy in equilibrium, along its easiest direction. Routes and sites that aren't listed aren't compared, and may be lower.", "known_errors": "These solution energies haven't been checked against measurements. Interstitials' barriers in compounds haven't been checked against measurements. In compounds, activation energies were on average 51% off the measured ones, and 9 of 10 were too high. That misses our mark for the values. In tests, a final mesh 1.6 times as dense moved 9 solution energies by 0.03 eV on average (0.9% of their size, and 0.06 eV at most). Cells of twice the size moved 15 solution energies by 0.05 eV on average (1.4% of their size, and 0.19 eV at most). VASP in our DFT code's place moved 9 solution energies by 0.01 eV on average (0.3% of their size, and 0.03 eV at most).", "doubts": ["Some of these results are doubtful; see the notes after them."], "host": {"name": "WC", "structure": "WC type", "space_group": "P-6m2 (187)", "r²SCAN lattice constants, Å": [2.913, 2.913, 2.836], "r²SCAN bulk modulus, GPa": 404, "supercell": "128 sites, at least 11.34 Å from their images", "formation energy, eV per atom": {"r²SCAN": -0.23, "PBEsol": -0.25, "RPBE": -0.2, "optB86b-vdW": -0.25}, "r²SCAN mean Bader charges, e": {"W": 1.49, "C": -1.49}, "r²SCAN chemical potentials, in eV from the pure elements'": {"W-rich": {"W": 0.0, "C": -0.46}, "C-rich": {"W": -0.46, "C": 0.0}}}, "sites": {"on the W site": {"solution energy, eV": {"against pure W": {"r²SCAN": 5.9, "PBEsol": 5.95, "RPBE": 5.93, "optB86b-vdW": 5.94}, "W-rich": {"r²SCAN": 5.9, "PBEsol": 5.95, "RPBE": 5.93, "optB86b-vdW": 5.94}, "C-rich": {"r²SCAN": 5.44, "PBEsol": 5.46, "RPBE": 5.53, "optB86b-vdW": 5.45}}, "agreement": "r²SCAN, PBEsol, RPBE and optB86b-vdW put its value against pure W from 5.90 to 5.95 eV, a spread of 1% of r²SCAN's value.", "in r²SCAN": {"guest's nearest atoms' distances, Å": {"C": [2.35, 2.35, 2.35, 2.35, 2.35, 2.35], "W": [2.82, 2.82, 2.93, 2.93, 2.93, 2.93, 2.94, 2.94]}, "guest's Bader charge, e": 1.12, "guest's Bader volume, Å³": 11.9, "guest's moment, μB": 0.0, "relaxation volume, Å³": 5.0, "those distances in the perfect crystal, Å": {"C": [2.2, 2.2, 2.2, 2.2, 2.2, 2.2], "W": [2.84, 2.84]}, "guest's distance from the site, Å": 0.0, "largest move of a host atom, Å": 0.15, "strain energy of the fixed cell, eV": 0.02, "atoms around the guest (x y z from it, Å)": "C 1.57 -0.90 1.50; C 1.57 -0.90 -1.50; C -1.57 -0.90 -1.50; C -1.57 -0.90 1.50; C 0.00 1.81 -1.50; C 0.00 1.81 1.50; W 0.00 0.00 -2.82; W 0.00 0.00 2.82; W 2.93 -0.01 0.00; W 1.47 -2.54 0.00; W -1.48 -2.53 0.00; W 1.46 2.55 0.00; W -1.46 2.55 0.00; W -2.94 -0.01 0.00"}}, "on the C site": {"solution energy, eV": {"against pure C": {"r²SCAN": 11.09, "PBEsol": 10.76, "RPBE": 10.83, "optB86b-vdW": 10.71}, "W-rich": {"r²SCAN": 10.63, "PBEsol": 10.27, "RPBE": 10.42, "optB86b-vdW": 10.22}, "C-rich": {"r²SCAN": 11.09, "PBEsol": 10.76, "RPBE": 10.83, "optB86b-vdW": 10.71}}, "agreement": "r²SCAN, PBEsol, RPBE and optB86b-vdW put its value against pure C from 10.71 to 11.09 eV, a spread of 3% of r²SCAN's value.", "in r²SCAN": {"guest's nearest atoms' distances, Å": {"W": [2.41, 2.41, 2.41, 2.41, 2.42, 2.42], "C": [2.85, 2.85, 2.93, 2.93, 2.94, 2.94, 2.94, 2.94]}, "guest's Bader charge, e": -0.09, "guest's Bader volume, Å³": 13.3, "guest's moment, μB": 0.0, "relaxation volume, Å³": 17.9, "those distances in the perfect crystal, Å": {"W": [2.2, 2.2, 2.2, 2.2, 2.2, 2.2], "C": [2.84, 2.84]}, "guest's distance from the site, Å": 0.01, "largest move of a host atom, Å": 0.22, "strain energy of the fixed cell, eV": 0.3, "atoms around the guest (x y z from it, Å)": "W -0.01 -1.85 -1.54; W 1.60 0.93 -1.54; W -0.01 -1.85 1.55; W 1.60 0.93 1.55; W -1.61 0.93 1.55; W -1.61 0.93 -1.55; C 0.00 0.00 -2.85; C 0.00 0.00 2.85; C 2.93 0.02 0.00; C 1.44 -2.55 0.00; C -1.46 -2.55 0.00; C 1.48 2.54 0.00; C -2.94 0.02 0.00; C -1.49 2.53 0.00"}}, "added, as an interstitial": {"solution energy, eV": {"r²SCAN": 14.68, "PBEsol": 14.14, "RPBE": 14.35, "optB86b-vdW": 14.24}, "agreement": "r²SCAN, PBEsol, RPBE and optB86b-vdW put it from 14.14 to 14.68 eV, a spread of 4% of r²SCAN's value.", "in r²SCAN": {"form": "The guest is on a site of C, 0.2 Å from its centre. An atom of C (2.1 Å from the guest) lies off the sites, 1.59 Å from an atom of C.", "guest's nearest atoms' distances, Å": {"C": [2.07], "W": [2.34, 2.34, 2.48, 2.48, 2.48, 2.48]}, "guest's Bader charge, e": 0.1, "guest's Bader volume, Å³": 12.3, "guest's moment, μB": 0.0, "relaxation volume, Å³": 22.0, "atoms around the guest (x y z from it, Å)": "C 1.80 -1.04 0.00; W -1.49 0.86 -1.59; W -1.49 0.86 1.59; W 1.75 0.83 -1.54; W 1.75 0.83 1.54; W 0.16 -1.93 -1.54; W 0.16 -1.93 1.54; C -2.80 -0.07 0.00; C -1.34 2.46 0.00; C 0.17 -0.10 -2.86; C 0.17 -0.10 2.86; C 1.65 2.42 0.00; C -1.27 -2.64 0.00; C 1.67 -2.62 0.00; C 3.11 -0.14 0.00", "strain energy of the fixed cell, eV": 0.46}}}, "compared": {"W-rich": {"lowest of these sites": {"r²SCAN": "W site", "PBEsol": "W site", "RPBE": "W site", "optB86b-vdW": "W site"}, "each route's highest saddle over the guest on its lowest site, eV": {"as an interstitial": {"r²SCAN": 10.38, "PBEsol": 9.9, "RPBE": 9.94, "optB86b-vdW": 9.91}, "by W vacancies": {"r²SCAN": 9.79, "PBEsol": 10.12, "RPBE": 9.22, "optB86b-vdW": 9.8}, "by C vacancies": {"r²SCAN": 9.75, "PBEsol": 9.13, "RPBE": 9.07, "optB86b-vdW": 9.07}}, "lowest of these routes": {"r²SCAN": "by C vacancies", "PBEsol": "by C vacancies", "RPBE": "by C vacancies", "optB86b-vdW": "by C vacancies"}}, "C-rich": {"lowest of these sites": {"r²SCAN": "W site", "PBEsol": "W site", "RPBE": "W site", "optB86b-vdW": "W site"}, "each route's highest saddle over the guest on its lowest site, eV": {"as an interstitial": {"r²SCAN": 10.84, "PBEsol": 10.39, "RPBE": 10.35, "optB86b-vdW": 10.4}, "by W vacancies": {"r²SCAN": 9.32, "PBEsol": 9.63, "RPBE": 8.82, "optB86b-vdW": 9.31}, "by C vacancies": {"r²SCAN": 11.14, "PBEsol": 10.6, "RPBE": 10.28, "optB86b-vdW": 10.54}}, "lowest of these routes": {"r²SCAN": "by W vacancies", "PBEsol": "by W vacancies", "RPBE": "by W vacancies", "optB86b-vdW": "by W vacancies"}}}, "notes_on_the_results": {"doubts": ["The route by C vacancies has doubts, which its own record lists."]}, "run_times": ["r²SCAN relaxation of the perfect supercell, in our DFT code (128 atoms): 47 s on 16 vCPUs (AMD EPYC).", "r²SCAN single points at the full cutoff, on the fine mesh with a search for lower electronic states, and on the coarse mesh, in our DFT code (128 atoms): 577 s on 16 vCPUs (AMD EPYC).", "single points in PBEsol, RPBE, optB86b-vdW, in our DFT code (128 atoms): 96 s on 8 vCPUs (AMD EPYC).", "relaxations of a reference crystal or molecule in each functional, in our DFT code, 8 runs (1 to 8 atoms): 4 to 25 s each on 8 vCPUs (AMD EPYC).", "a search for single sites' forms with the learned potential PET-OMat-S 1.0, which only proposes structures, 2 runs (128 atoms): 58 to 90 s each on 4 vCPUs (Intel Xeon).", "r²SCAN relaxations of one site, in our DFT code, 2 runs (128 atoms): 77 to 134 s each on 8 vCPUs (AMD EPYC, Intel Xeon).", "r²SCAN single points at the full cutoff, on the fine mesh with a search for lower electronic states, and on the coarse mesh, in our DFT code, 6 runs (128 to 129 atoms): 28 to 46 s each on one H100.", "single points in PBEsol, RPBE, optB86b-vdW, in our DFT code, 3 runs (128 to 129 atoms): 15 to 23 s each on one H100.", "a search for forms and paths with the learned potential PET-OMat-S 1.0, which only proposes structures (129 atoms): 6,350 s on 8 vCPUs (AMD EPYC).", "a stretch of the search for the lowest path, which is many r²SCAN relaxations and elastic bands, in our DFT code (129 atoms): 909 s on one H100."]}